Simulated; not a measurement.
{"formula": "Ba2NpSe4", "space_group": "Pbam", "property": "orbital make-up of the electronic states", "method": {"name": "r²SCAN+rVV10, with Löwdin's projections of the states", "program": "our DFT code", "known_error": "In our tests on 61 crystals, our DFT code and VASP agreed within 0.05 eV on a centre and 1 point on a share nine times in ten, but another choice of orbitals often changes a share by 10 to 60% of itself, and typically moves a centre by 0.1 eV, or by 0.3 for an early metal's d and 0.7 for a metal's p."}, "notes": ["Our DFT code projects the states on free atoms' orbitals, made orthogonal by Löwdin's method, and our own script averages over energy, so counts and shares are approximate.", "The remaining notes are on the crystal's structure and ground state.", "A partly filled 5f shell has several states in r²SCAN, and a calculation can end in one that is up to 0.1 eV per atom above the lowest, with another gap and another ranking of the magnetic orders.", "The ground state's moments on neptunium are the spins alone, without the orbital moments that spin–orbit coupling brings. The real moments on neptunium, and their order, may be quite different, or they may vanish.", "r²SCAN puts the filled 5f levels of neptunium too high and the empty ones too low, so the real gap may be much wider than r²SCAN's.", "r²SCAN+rVV10 can choose the wrong magnetic order, or give one to a crystal that really has none."], "caution": "The crystal's structure or ground state is in some doubt; see the notes after the results.", "values": {"filled_shells": null, "shares_of_the_band_edges_percent": null}, "structure": {"cell": {"a": 8.039, "b": 12.78, "c": 4.469}, "sites": [["Ba", "4g", 0.083, 0.3199, 0], ["Np", "2b", 0, 0, 0.5], ["Se", "4g", 0.2176, 0.0524, 0], ["Se", "4h", 0.1316, 0.8003, 0.5]], "relaxed_in": "r²SCAN+rVV10", "starting_structure": "a calculated one from the Alexandria database"}, "ground_state": {"method": "r²SCAN+rVV10", "program": "our DFT code", "energy_above_hull_meV_per_atom": 0, "magnetic_order": "ferromagnetic", "kind_of_order_is_decided_in_this_method": false}, "notes_on_the_results": {"notes": ["A run for this analysis departs from the ground state's: the energy differs by over 25 meV per atom. So one of the two isn't converged, or they are in different states. For that reason its figures, which follow, don't count as the crystal's values. Filled states per atom, of the shells that this analysis covers, with their centre, and in brackets their mean energies around the 10% and the 90% mark: Ba 5p, 6.0 electrons at −12.29 eV (−12.96 to −11.09); Np 6d, 2.2 electrons at −3.35 eV (−11.73 to −1.34); Np 5f, 3.7 electrons at −0.78 eV (−1.58 to −0.20); Se 4p, 4.9 electrons at −1.57 eV (−2.64 to −0.66). Energies are from the valence-band top, and states are counted down to −12 eV, or −17 for Ba 5p, Np 6d and Se 4p. A shell may have gaps between its marks, and a little weight in a distant band can pull either one far out. The d shell of Np is wide enough to take in part of its neighbours' states, so its count can be too high. The highest energy at which Ba 5p holds most of the states is −12.08 eV, with no empty range between that and the next filled states. In reality the 5f states of Np are much changed by spin–orbit coupling and by correlation, which are left out, so their figures are only a rough guide.", "A run for this analysis departs from the ground state's: the energy differs by over 25 meV per atom. So one of the two isn't converged, or they are in different states. For that reason its figures, which follow, don't count as the crystal's values. States within 0.3 eV of the valence-band top: 57% Np 5f, 37% Se 4p, 3% Ba 5d and 1% Np 6d. The highest filled state itself is 57% Np 5f, 37% Se 4p and 4% Ba 5d. The d shell of Ba is wide enough to take in part of its neighbours' states, so its share can be too high. States within 0.3 eV of the conduction-band bottom: 83% Np 5f, 10% Se 4p, 3% Ba 5d and 2% Np 6d. The lowest empty state itself is 92% Np 5f, 4% Se 4p and 2% Ba 5d. The analysis covers only Ba 5d, Np 6d, Np 5f and Se 4p, so any other shell, such as the s of Ba and Np, counts among the other orbitals, however large its part. The other spin's edge lies 0.27 eV below the top and 0.91 eV above the bottom. The top and the bottom have the same spin. In reality the 5f states of Np are much changed by spin–orbit coupling and by correlation, which are left out, so their figures are only a rough guide.", "The remaining notes are on the crystal's structure and ground state.", "The magnetic order is undecided, since the states that were compared may fill their orbitals differently."]}, "run_times": {"this_property": ["Our DFT code, r²SCAN+rVV10 single point with density of states, 4 runs (14 atoms, 455-point k-mesh for the density of states, spin-polarised): from 94 s to 4.7 min (both of those: 96 k-points) on 16 vCPUs, summing to 12 min.", "Of these, the runs added for the analysis of the shells (methods run: r²SCAN+rVV10) used 1.9 vCPU-hours.", "Of these, the runs added for the analysis of the band edges (methods run: r²SCAN+rVV10) used 82 vCPU-minutes.", "A calculation may also rest on runs that weren't added for it."]}}